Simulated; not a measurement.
{"formula": "K2NHS2O6", "space_group": "C2/c", "property": "elastic stiffness", "method": {"name": "r²SCAN, from the stresses under small strains with the atoms relaxed, at 0 K", "program": "dft", "known_error": "In our tests of r²SCAN on semiconductors and insulators without moments, the bulk modulus was typically 6% from the measured one (167 crystals), and the shear modulus 4%, mostly too high (57)."}, "notes": ["The remaining notes are on the crystal's structure and ground state.", "A real form can lie above another if it is made at high pressure or temperature. DFT can also misrank two forms, as r²SCAN puts rutile above anatase, and hcp Co above bcc.", "The gap in r²SCAN is typically 20 to 30% too narrow, by our tests."], "caution": "Some of these results are doubtful; see the notes after them.", "structure": {"cell": {"a": 12.408, "b": 7.608, "c": 7.069, "beta": 89.83}, "sites": [["K", "8f", 0.1568, 0.1355, 0.3615], ["N", "4e", 0, 0.5797, 0.25], ["H", "4e", 0, 0.4467, 0.25], ["S", "8f", 0.0996, 0.3245, 0.8674], ["O", "8f", 0.0536, 0.2351, 0.032], ["O", "8f", 0.1481, 0.1983, 0.7369], ["O", "8f", 0.1694, 0.4714, 0.9136]], "relaxed_in": "r²SCAN", "starting_structure": "a measured one from the Crystallography Open Database"}, "values": {"bulk_modulus_GPa": null, "shear_modulus_GPa": null, "young_modulus_GPa": null, "poisson_ratio": null, "elastically_stable": null, "elastic_constants_GPa": null, "density_g_per_cm3": 2.52}, "measured": ["Measured: density 2.515 g/cm³."], "ground_state": {"method": "r²SCAN", "program": "dft", "energy_above_hull_meV_per_atom": 55, "magnetic_order": "none"}, "notes_on_the_results": {"notes": ["A strain of about 1% moves atoms by up to 0.48 Å, and that cell ends about 5 meV per atom below the relaxed crystal. So the crystal is unstable, or only a small barrier keeps it from a lower structure, and there are no reliable elastic constants. Atoms of the site H move furthest, one of them roughly along [10−2], under the strain ε₅ = −1.5%, ε₆ = −1.5% (x along a and y in the plane of a and b).", "A linear fit to the stresses all the same gives, in GPa, C₁₁ = 48.7, C₁₂ = 21.8, C₁₃ = 15.4, C₂₂ = 39.9, C₂₃ = 20.8, C₃₃ = 59.9, C₄₄ = −0.4, C₅₅ = 13.8, C₆₆ = −7.4, C₁₅ = −10.6, C₂₅ = −4.0, C₃₅ = −1.4, C₄₆ = 12.7 (atoms relaxed under strains of about 1%, x along a and y in the plane of a and b). By those the crystal would be mechanically unstable, but such a fit can't show that it is. These numbers may be far off, and don't count as results.", "That fit includes the lower structure's stress, so its numbers aren't this crystal's.", "The remaining notes are on the crystal's structure and ground state.", "Another structure of this formula, one from the Materials Project in space group Cc, lies 7 meV per atom below the crystal."]}, "run_times": {"this_property": ["r²SCAN relaxation in a fixed cell for the elastic constants, 8 runs (24 atoms, 60 k-points): from 15 s (7 steps) to 46 s (12 steps) on 16 vCPUs (AMD EPYC), summing to 3.9 min."]}}